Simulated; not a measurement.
{"formula": "Sc2RuAl3", "space_group": "P6_3/mmc", "property": "plasma frequency and Fermi velocity", "method": {"name": "r²SCAN", "program": "The DFT code and BoltzTraP2 26.3.1", "known_error": "In our tests on 28 metals, its plasma frequencies missed the measured ones by 13% in the median and were mostly too high, most of all in the magnets Fe and FeSn, at 1.7 and 2.6 times the measured."}, "notes": ["BoltzTraP2 interpolated the bands from 520 irreducible k-points. The sums over the Fermi surface are at 300 K, without spin–orbit coupling. The plasma frequency is Drude's, unscreened. All electrons are taken to have one mean free path λ, which isn't calculated. Correlations that make electrons heavier are left out.", "These are the figures of the magnetic order that is given, and can change much with that order."], "caution": "The crystal's structure or ground state is in some doubt; see the notes after the results.", "structure": {"cell": {"a": 5.276, "c": 8.539}, "sites": [["Sc", "4f", "1/3", "2/3", 0.0549], ["Ru", "2a", 0, 0, 0], ["Al", "6h", 0.8353, 0.6706, 0.25]], "relaxed_in": "r²SCAN", "starting_structure": "a calculated one from the Materials Project"}, "values": {"plasma_frequency_eV": 2.35, "rms_fermi_velocity_1e5_m_per_s": 2.38, "resistivity_times_mean_free_path_1e-16_ohm_m2": 24.1, "lowest_plasma_frequency_eV": 2.31, "highest_plasma_frequency_eV": 2.42, "resistivity_times_mean_free_path_along_best_axis_1e-16_ohm_m2": 23.1, "resistivity_times_mean_free_path_along_worst_axis_1e-16_ohm_m2": 26.3, "spin_polarisation_of_current_percent": 7}, "ground_state": {"method": "r²SCAN", "program": "dft", "energy_above_hull_meV_per_atom": 0, "magnetic_order": "ferromagnetic", "kind_of_order_is_decided_in_this_method": false}, "notes_on_the_results": {"notes": ["The plasma frequency is 2.31 eV in the ab plane and 2.42 along c, with a root mean square of 2.35.", "The resistivity times λ is 23.1 × 10⁻¹⁶ Ω m² in the ab plane and 26.3 along c, with a harmonic mean of 24.1.", "The mean plasma frequency is 1.72 eV for the majority spin and 1.60 eV for the minority spin, which add in squares. In these sums the two spins have 0.39 and 0.25 states per eV and atom, with root-mean-square velocities of 2.24 and 2.59 × 10⁵ m/s. With one relaxation time, the current's spin polarisation is 7%, in favour of the majority spin.", "The remaining notes are on the crystal's structure and ground state.", "The magnetic order is undecided, since the lowest states are too close to rank with confidence. DFT often gives a metal weak moments that the real one lacks, so this one's may not be real."]}, "run_times": {"this_property": ["r²SCAN single point with band energies, 7 runs (12 atoms, 600 k-points, spin-polarised): from 19 s (bands at 105 k-points) to 67 s (bands at 520 k-points) on 16 vCPUs, summing to 4.9 min.", "BoltzTraP2, band interpolation and Boltzmann transport, 4 runs (12 atoms, 12 bands): from 2 s (48 irreducible k-points) to 4 s (520 irreducible k-points) on 4 vCPUs (AMD EPYC), summing to 11 s.", "Together these used 79 vCPU-minutes."]}}